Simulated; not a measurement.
{"formula": "Mn3GeN", "space_group": "Cmcm", "property": "magnetic ground state among collinear orders", "method": {"name": "r²SCAN", "program": "dft", "known_error": "On metals of V to Ni other than oxides and halides in our tests, it told rightly whether a magnet has a net moment or is an antiferromagnet in 82 of 96, made strong magnets' net moments 14% too large on average, and gave moments to 13 of 22 that have no magnetic order. Its competing phases and elements may have used any of our builds. Put on one zero, their energies agreed within 0.13 meV per atom in nine of ten, but about one magnetic run in fifty ended in another state."}, "notes": ["The moments are spins alone, and a site's is that within a sphere whose radius is about 0.4 of its atom's shortest bond.", "A label such as Mn1 counts that element's sites, in the structure's order.", "Plain r²SCAN's moments in the antiferromagnetic metals that we tested were about right where the measured ones are large, but 1 to 2 μB too high where those are about 2 μB or less. Plain r²SCAN also gives moments, small or large, to many metals that have no magnetic order.", "r²SCAN's large moments on Mn made several metals' volumes over 5% too large in our tests."], "caution": "Some of these results are doubtful; see the notes after them.", "values": {"magnetic_order": "antiferromagnetic", "kind_of_order_is_decided_in_this_method": true, "net_moment_μB_per_formula_unit": 0.0, "site_moments_μB": {"Mn1": [3.16, -3.16], "Mn2": [3.39, -3.39], "Ge": [0.07, -0.07], "N": [0.06, -0.06]}, "list_of_orders": [{"order": "the ground state's order (spins opposed in all of the Mn1–Mn2 pairs at 2.84 Å, all at 2.94 Å, all of the Mn2–Mn2 pairs at 3.14 Å, none of the Mn1–Mn1 pairs at 3.90 Å and none of the Mn2–Mn2 pairs at 4.26 Å)", "energy_meV_per_magnetic_atom": -216}, {"order": "spins opposed in none of the Mn1–Mn2 pairs at 2.84 Å, all at 2.94 Å, all of the Mn2–Mn2 pairs at 3.14 Å, all of the Mn1–Mn1 pairs at 3.90 Å and all of the Mn2–Mn2 pairs at 4.26 Å", "energy_meV_per_magnetic_atom": -191}, {"order": "spins opposed in all of the Mn1–Mn2 pairs at 2.84 Å, half at 2.94 Å, half of the Mn2–Mn2 pairs at 3.14 Å, half of the Mn1–Mn1 pairs at 3.90 Å and half of the Mn2–Mn2 pairs at 4.26 Å", "energy_meV_per_magnetic_atom": -172}, {"order": "parallel spins", "energy_meV_per_magnetic_atom": 0}]}, "measured": ["Measured on GeNMn3 (T4 tetragonal, I4/mcm): saturation moment per atom 0.158 μB (approximate, extrapolated to 0 K and infinite field)."], "structure": {"cell": {"a": 3.076, "b": 10.969, "c": 7.631}, "sites": [["Mn", "4c", 0, 0.0367, 0.25], ["Mn", "8f", 0, 0.37, 0.0492], ["Ge", "4c", 0, 0.7376, 0.25], ["N", "4a", 0, 0, 0]], "relaxed_in": "r²SCAN", "starting_structure": "a calculated one from the Open Quantum Materials Database"}, "ground_state": {"method": "r²SCAN", "program": "dft", "energy_above_hull_meV_per_atom": 0}, "notes_on_the_results": {"notes": ["By their coarse meshes of k-points, the list's energies can be several meV off.", "Spins are opposed in all of the Mn1–Mn2 pairs at 2.84 Å and in all at 2.94 Å. The spins form alternating (100) layers, 1.5 Å apart. The pairs that N bridges at over 140° are Mn–N–Mn at 3.90 Å (180°) and 4.26 Å (180°), all parallel.", "This is the lowest state found from 45 collinear starts. The list's distances and energies, per Mn, are from rougher runs with fewer k-points, on one structure close to the final one. With the two compared states relaxed and with the full k-points, this state lies 146 meV per Mn below parallel spins. The list leaves out further states, from −170 up."]}}